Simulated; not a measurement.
{"formula": "LaCuMg2Se4", "space_group": "Cmcm", "property": "Bader charges", "method": {"name": "r²SCAN, with Bader's analysis of the density", "program": "our DFT code", "known_error": "In our tests on over 100 crystals, our DFT code's and VASP's mean charges of an element differed by 0.01 e in the median, and by about 0.3 e at most, in perchlorates, where our DFT code's match a calculation with all the electrons."}, "notes": ["Sites are numbered by element in the order of the structure's list, and are given only where an element's atoms differ by 0.05 e or more.", "A Bader charge is not an oxidation state: in a salt it's usually smaller, and in an alloy it also counts how the atoms share the space.", "Our own script averages the atoms' charges, and gives any maximum of the density on a bond between two like atoms of a non-metal or metalloid to those atoms.", "The remaining notes are on the crystal's structure and ground state.", "r²SCAN puts Cu's and Ag's filled d levels too high, so such a compound's gap is typically 0.6 to 1.1 eV too narrow, and can close."], "values": {"mean_charges_e": {"La": 1.83, "Cu": 0.34, "Mg": 1.69, "Se": -1.39}, "charges_of_unlike_sites_e": {"Se1": -1.58, "Se2": -1.26, "Se3": -1.36}, "mean_basin_volumes_Å3": {"La": 21.8, "Cu": 13.5, "Mg": 6.2, "Se": 32.3}}, "structure": {"cell": {"a": 4.01, "b": 13.065, "c": 13.51}, "sites": [["La", "4c", 0, 0.1211, 0.25], ["Cu", "4c", 0, 0.8487, 0.25], ["Mg", "8f", 0, 0.3742, 0.0583], ["Se", "4a", 0, 0, 0], ["Se", "4c", 0, 0.4494, 0.25], ["Se", "8f", 0, 0.2722, 0.6137]], "relaxed_in": "r²SCAN", "starting_structure": "a calculated one from the Alexandria database"}, "ground_state": {"method": "r²SCAN", "program": "our DFT code", "energy_above_hull_meV_per_atom": 48, "magnetic_order": "none"}, "run_times": {"this_property": ["Our DFT code, r²SCAN single point with Bader charges (16 atoms, 108 k-points): 42 s on 4 vCPUs (Intel Xeon)."]}}